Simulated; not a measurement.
{"film": "amorphous In–Ga–Zn oxide (In:Ga:Zn = 4:1:1)", "defect": "one added O", "series": "Added O atoms in amorphous In–Ga–Zn oxide (In:Ga:Zn = 4:1:1), from site to site", "method": "Plane-wave PAW DFT in our DFT code, at the one k-point (¼, ¼, ¼) and at the film's own fixed lattice. r²SCAN found the structures, with the middle of a smooth cutoff at 330 eV in the searches and then at 540 eV. HSE06, DD-PBE0 and HISS are single points at those structures, at 510 eV. DD-PBE0 has 1/ε∞ = 0.257 of exact exchange, by the film's calculated ε∞, and HISS is a double range-separated hybrid. An even number of electrons was relaxed without spin, and then tested for a lower magnetic state in r²SCAN, but in the hybrids only at a peroxide's saddles with a narrow gap. \"HSE06, relaxed\" is no single point, but has each structure converged again in HSE06. At each charge DFT relaxed starting structures about the site. Where a first round of those gave a form of the wanted sort, with an even number of electrons, a learned potential proposed more. The lowest form of that sort was taken, which needn't be the lowest in the cell. Where hops were searched, it then settled, step by step, into any lower minimum that it reaches with its charge kept, either over less than 0.2 eV or, if that minimum is no hop away, by a way no higher than its lowest hop. The film wasn't annealed about it. At −2 the added O is an oxide ion like the rest, and is taken to be the one that is left over when all O are matched to the perfect film's sites by the least movement. At 0 two O are bonded, as a peroxide. The first starts lay within about 3.5 Å of the chosen O, and were followed wherever they relaxed to. The charge −1, which has one hole within 4.2 Å of the added O, was searched from their forms. A single hole counts as trapped if two atoms have at least 0.45 of its spin in r²SCAN, by Hirshfeld's moments. r²SCAN tends to spread a hole, and to distort the film too little about it. It may find none where a hybrid would, and the hybrids' single points may bind one too weakly. That, or a missed form, would make the correlation energy U too low. So a hole was also relaxed in HSE06 directly, with the metals pushed back from one O near the defect, and the spin set there. It began from r²SCAN's lowest minimum, or from the form with no hole, and r²SCAN's starts may include its result. In \"HSE06, relaxed\", levels and comparisons between sites take the lower of the two forms, unless that hole went over 4.2 Å away. Where it's over 0.1 eV the lower, those comparisons leave out the other methods' values that involve this charge, as a film's means always do. They leave out those values in every method where HSE06's hole didn't stay at the defect, and r²SCAN's lies over 0.2 eV above one that spread or went elsewhere. A formation energy has the Fermi level at the same method's conduction edge, counts O from ½O₂ at rest, and has Kumagai and Oba's correction for a charge's images. A level (q/q′) is the Fermi level at which those charges' lowest forms tie. Unless they say otherwise, levels are counted from the same method's conduction edge in the perfect cell, with its atoms at rest, so a positive one is in the band. The valence edge is that cell's highest filled level, and a level under it means that the holes would rather be in the band. Two charges' forms may lie at different places, and what is calculated from both then includes the energy of that move. The edges are from a 2×2×2 mesh through Γ. Electrons that spread over more than a quarter of the atoms are the band's, and give no value. Atoms' charges and spins, lengths and harmonic wavenumbers are r²SCAN's, the last with all but the defect's own atoms held. A free energy adds the ideal gases, those atoms' modes and an O₂'s spin states, less the chosen O's three modes for each O of the film that those atoms include or replace, and no other change in the film's vibrations or edges. To see whether the glass itself had relaxed, each of r²SCAN's forms was undone and relaxed, which can miss a gain. A form one hop away wasn't, and may include one. It's the end of a hop that was recorded, and others may end lower. In, Ga and Zn count as bonded to O, F or N within 2.65, 2.35 and 2.5 Å, and to Cl within 0.35 more. Two anions are bonded within 2.1 Å, or 2.3 with Cl. A metal's count of O leaves out an added O₂. Its bond to O is broken or made if it passes that length by 0.15 Å on both sides. Coordinates are in Å from the middle of the defect's anions, or from the O that has most of a lone hole, as are a form's distances to the chosen site and to other forms. The film's change leaves out any atom that is added or taken out, with its bonds.", "film's_making": "The film is modelled by 7 cubic, periodic and stoichiometric cells of 174 atoms, with no surface and no hydrogen of their own. A learned potential cooled each from a melt, at 10 K/ps from 1,900 to 700 K, at no pressure. 1 more of this film's cells was dropped for beginning to crystallise. r²SCAN relaxed the cells to zero pressure, though a cube keeps a shear stress of about 1 GPa, and aged them: it put a vacancy (neutral, and +2) or a proton at each O, or a hydride beside each metal atom, relaxed, undid that and relaxed again, and kept any form that was over 0.04 eV lower with no O–O or metal–metal bond. A wider search can still find lower ones. A sputtered or ALD film isn't made so, and its structure may differ.", "known_errors": "At 30 sites of ten such defects in three compositions, r²SCAN's search was repeated with up to twice the starts and other random shakes. Of their 55 forms, 51 kept their energy within 0.05 eV. The other four differed by 0.3 to 0.5 eV (20 to 35% of r²SCAN's mean gap), two each way, so a search can miss a lower form. In cells four times as large, relaxed again in r²SCAN at the lower cutoff and with no new search, 55 formation energies moved by 0.13 eV, and 39 levels by 0.12 (root mean squares; both about 9% of that gap). Those of charged added O, of two holes and of two trapped electrons moved by up to 0.5. At the same structures, 16 r²SCAN levels differed in VASP by 0.04 eV, and 47 formation energies by 0.08 (root mean squares; 3 and 6% of that gap). From each method's conduction edge, 27 two-electron levels of added O, and of N, F or Cl in an O's place, lay on average 0.60 eV higher in r²SCAN than in the RPA with G₀W₀'s edge, and 0.42 higher in HSE06 (20 and 14% of G₀W₀'s gap). DD-PBE0's and HISS's differed from the RPA's by 2 and 4% of it (root mean squares).", "lab_check": "No energy or level of this defect in an amorphous film was compared with a measurement, so those and their trends with composition are unchecked. We found no sound measured energy of a peroxide of In, Ga or Zn. In crystals, the enthalpies of making Li₂O₂, SrO₂ and BaO₂ from their metals' oxides and O₂ were compared with measured ones, at 298 K and with r²SCAN's harmonic modes. HSE06's were too high by 0.29 eV for each added O (a root mean square; 49% of their size), which misses our bar of 0.2 eV, DD-PBE0's by 49%, HISS's by 41% and r²SCAN's by 27%. HSE06's changes between metals were off by 17% of the measured changes, within our bar of 50%. HSE06's gap of amorphous InGaZnO₄ is 21% under measured ones, and DD-PBE0's and HISS's are 8 to 9% over.", "cell": {"atoms": "In48 Ga12 Zn12 O102", "side_Å": 13.18, "film's_density_g/cm³": 6.37}, "site": "cell 3, site 166, an O that was chosen at random, apart from its cell's others", "cell's_gap_eV": {"r²SCAN": 1.34, "HSE06": 2.36, "DD-PBE0": 3.12, "HISS": 3.26, "HSE06, relaxed": 2.43}, "calculated_static_permittivity_in_the_correction": 14.0, "charges": [{"charge": "0", "starting_structures": "45", "it_is": "a peroxide ion", "bonds": ["O–O at 1.523 Å"], "its_anions": [{"atom": "O", "its_metals_(and_how_many_O_each_has)": "Ga at 2.00 Å (5 O), In at 2.26 Å (5 O), Zn at 2.30 Å (5 O)", "Bader_charge_e": -0.72}, {"atom": "O", "its_metals_(and_how_many_O_each_has)": "Zn at 1.99 Å (5 O), Ga at 2.03 Å (5 O), In at 2.28 Å (6 O)", "Bader_charge_e": -0.74}], "from_the_chosen_site_Å": 2.94, "film's_change": {"furthest_move": "O by 1.05 Å", "move_over_0.5_Å": "3 O and 1 In", "bonds_broken": "3 In–O, 1 Ga–O and 1 Zn–O", "bonds_made": "2 In–O"}, "atoms_within_3.5_Å_xyz": "O 0.51 -0.47 0.31; O -0.51 0.47 -0.31; Ga -0.91 -0.02 1.63; Zn -1.24 -0.03 -2.10; In 0.79 -2.10 -1.23; In 0.03 2.61 0.28; O -0.28 1.64 2.08; O 0.73 -0.41 -2.54; Zn 2.51 0.45 1.00; O 2.03 2.06 -0.23; O -2.75 -0.16 1.39; O -1.04 -2.93 -0.70; O -0.74 -1.15 3.04; In 2.57 0.97 -2.00; O -2.10 2.79 -0.16", "its_own_atoms'_wavenumbers_cm⁻¹": [819, 507, 431, 315, 292, 203], "formation_energy_eV": {"r²SCAN": 1.01, "HSE06": 1.21, "DD-PBE0": 1.19, "HISS": 1.05}, "to_add_for_a_free_energy_eV": {"against": "0.2 bar of O₂"}}, {"charge": "−1", "starting_structures": "9", "its_anions": [{"atom": "O", "its_metals_(and_how_many_O_each_has)": "Ga at 1.92 Å (5 O), Zn at 2.03 Å (5 O), In at 2.14 Å (5 O)", "Bader_charge_e": -1.09, "spin": 0.38}], "atoms_with_at_least_0.1_of_the_hole's_spin": [{"atom": "O", "its_metals_(and_how_many_O_each_has)": "Zn at 1.90 Å (5 O), Ga at 1.94 Å (5 O), In at 2.24 Å (6 O)", "Bader_charge_e": -0.99, "spin": 0.52, "is_the_defect's_own_atom": false}, {"atom": "O", "its_metals_(and_how_many_O_each_has)": "Ga at 1.92 Å (5 O), Zn at 2.03 Å (5 O), In at 2.14 Å (5 O)", "Bader_charge_e": -1.09, "spin": 0.38, "from_the_first_Å": 2.29, "is_the_defect's_own_atom": true}], "from_the_chosen_site_Å": 3.52, "film's_change": {"furthest_move": "O by 1.24 Å", "move_over_0.5_Å": "10 O, 2 In and 1 Zn", "bonds_broken": "7 In–O, 2 Ga–O and 2 Zn–O", "bonds_made": "5 In–O and 1 Zn–O"}, "atoms_within_3.5_Å_xyz": "O 0.00 0.00 0.00; Ga -1.55 0.72 0.87; Zn 1.67 1.08 0.37; In -0.04 -1.32 -1.69; O -1.49 1.47 -0.91; O 1.52 0.36 2.31; O -1.45 -0.29 2.45; O -0.97 2.39 1.53; In 0.38 -1.34 2.70; O 0.00 0.33 -3.05; O 1.12 2.72 -0.89; O 1.72 -2.26 -1.29; O -0.38 -2.79 1.35; O 2.89 0.67 -1.10; O -1.84 -2.26 -1.24; Zn -1.99 0.83 -2.63", "formation_energy_eV": {"r²SCAN": -0.07, "HSE06": 0.08, "DD-PBE0": -0.27, "HISS": -0.63, "HSE06, relaxed": 0.04}, "of_which_the_images'_correction_in_r²SCAN_eV": 0.06, "the_hole_as_it_relaxed_in_HSE06_directly,_with_that_method's_lengths_and_spins": {"its_anions": [{"atom": "O", "its_metals_(and_how_many_O_each_has)": "Ga at 1.92 Å (5 O), Zn at 2.03 Å (5 O), In at 2.13 Å (5 O)", "spin": 0.38}], "atoms_with_at_least_0.1_of_the_hole's_spin": [{"atom": "O", "its_metals_(and_how_many_O_each_has)": "Zn at 1.92 Å (5 O), Ga at 1.95 Å (5 O), In at 2.23 Å (6 O)", "spin": 0.55, "is_the_defect's_own_atom": false}, {"atom": "O", "its_metals_(and_how_many_O_each_has)": "Ga at 1.92 Å (5 O), Zn at 2.03 Å (5 O), In at 2.13 Å (5 O)", "spin": 0.38, "from_the_first_Å": 2.24, "is_the_defect's_own_atom": true}], "from_the_chosen_site_Å": 3.51, "from_the_other_charges'_forms_Å": {"0": 1.2, "−2": 0.4}, "film's_change": {"furthest_move": "O by 1.23 Å", "move_over_0.5_Å": "10 O, 3 In and 1 Zn", "bonds_broken": "7 In–O, 2 Ga–O and 2 Zn–O", "bonds_made": "5 In–O and 1 Zn–O"}, "formation_energy_eV": {"HSE06, relaxed": 0.05}}}, {"charge": "−2", "starting_structures": "48", "it_is": "an oxide ion", "its_anions": [{"atom": "O", "its_metals_(and_how_many_O_each_has)": "Ga at 1.93 Å (5 O), Zn at 1.99 Å (5 O), In at 2.12 Å (5 O), In at 2.52 Å (6 O)", "Bader_charge_e": -1.3}], "from_the_chosen_site_Å": 3.84, "film's_change": {"furthest_move": "O by 1.24 Å", "move_over_0.5_Å": "10 O, 2 In and 1 Zn", "bonds_broken": "7 In–O, 2 Ga–O and 2 Zn–O", "bonds_made": "5 In–O and 1 Zn–O"}, "atoms_within_3.5_Å_xyz": "O 0.00 0.00 0.00; Ga -1.63 0.89 0.53; Zn 1.52 1.29 0.12; In -0.17 -1.05 -1.84; In 0.25 -1.04 2.28; O 1.43 0.68 2.17; O -1.60 -0.07 2.18; O -1.81 1.74 -1.14; O -0.53 -2.62 1.10; O 1.58 -2.08 -1.60; O -1.10 2.58 1.26; O -1.97 -2.02 -1.46; O 2.76 0.90 -1.35; O 0.95 2.91 -1.16; O -0.11 0.57 -3.25", "its_own_atoms'_wavenumbers_cm⁻¹": [533, 474, 348], "highest_filled_Kohn–Sham_level,_where_it's_over_the_valence_edge_and_lies_at_the_defect,_from_the_conduction_edge_eV": {"r²SCAN": -0.8, "HSE06": -1.85, "DD-PBE0": -2.61, "HISS": -2.78, "HSE06, relaxed": -1.91}, "formation_energy_eV": {"r²SCAN": -0.7, "HSE06": -0.87, "DD-PBE0": -1.56, "HISS": -2.1, "HSE06, relaxed": -0.95}, "of_which_the_images'_correction_in_r²SCAN_eV": 0.31, "to_add_for_a_free_energy_eV": {"against": "0.2 bar of O₂"}}], "between_the_charges'_forms_in_r²SCAN_Å": {"0 and −1": 1.2, "0 and −2": 1.6, "−1 and −2": 0.4}, "levels_from_the_conduction_edge_eV": {"(0/−2)": {"r²SCAN": -0.85, "HSE06": -1.04, "DD-PBE0": -1.37, "HISS": -1.57}, "(0/−1)": {"r²SCAN": -1.08, "HSE06": -1.13, "DD-PBE0": -1.46, "HISS": -1.67}, "(−1/−2)": {"r²SCAN": -0.63, "HSE06": -0.95, "DD-PBE0": -1.29, "HISS": -1.47, "HSE06, relaxed": -0.99}}, "those_levels_over_the_valence_edge_eV": {"(0/−2)": {"r²SCAN": 0.48, "HSE06": 1.33, "DD-PBE0": 1.74, "HISS": 1.69}, "(0/−1)": {"r²SCAN": 0.26, "HSE06": 1.24, "DD-PBE0": 1.66, "HISS": 1.58}, "(−1/−2)": {"r²SCAN": 0.71, "HSE06": 1.42, "DD-PBE0": 1.83, "HISS": 1.79, "HSE06, relaxed": 1.44}}, "correlation_energy_U,_the_second_electron's_level_less_the_first's_eV": {"r²SCAN": 0.45, "HSE06": 0.18, "DD-PBE0": 0.18, "HISS": 0.2}, "stablest_of_these_charges_at_the_conduction_edge,_before_any_hop": {"r²SCAN": "−2", "HSE06": "−2", "DD-PBE0": "−2", "HISS": "−2"}, "those_methods_agree_on_it": true, "notes": ["At charge 0, this is the form into which it settled while its hops were searched, 0.06 eV under the first search's lowest in r²SCAN.", "At charge 0, relaxing in HSE06 led to another structure, with a move of 0.8 Å, so that has no value.", "At charge 0, the film doesn't go back once the defect is undone, but in r²SCAN stays 0.39 eV over where it began.", "At charge −1, the film doesn't go back once the defect is undone, but in r²SCAN stays 0.15 eV over where it began.", "At charge −2, the film doesn't go back once the defect is undone, but in r²SCAN stays 0.15 eV over where it began."], "note_on_the_runs": "A run of rough relaxations has up to four, with the time of all and the steps of the longest.", "run_times": ["rough r²SCAN relaxations of a search, in our DFT code, 42 runs (174 to 175 atoms): 118 to 1,459 s each on 4 vCPUs (AMD EPYC, Intel Xeon).", "relaxations with a learned potential, and not DFT, 2 runs (175 atoms): 5 to 9 s each on one shared H100.", "r²SCAN relaxation and single point, in our DFT code, 8 runs (174 to 175 atoms): 169 to 658 s each on 8 vCPUs (AMD EPYC, Intel Xeon).", "single points in HSE06, DD-PBE0, HISS, with the search for lower states, in our DFT code, 3 runs (175 atoms): 43 to 121 s each on one H100.", "HSE06 relaxation and single point, in our DFT code, 4 runs (175 atoms): 31 to 63 s each on one H100.", "r²SCAN force constants by finite differences, in our DFT code, 4 runs (174 to 175 atoms): 342 to 755 s each on 8 vCPUs (AMD EPYC, Intel Xeon).", "the molecule O₂ in each method, in our DFT code (2 atoms): 58 s on one H200.", "single points in HSE06, DD-PBE0, HISS, with the search for lower states, in our DFT code (175 atoms): 850 s on 16 vCPUs (AMD EPYC).", "HSE06 relaxation and single point, in our DFT code (175 atoms): 611 s on 16 vCPUs (AMD EPYC).", "rough r²SCAN relaxations of a search, in our DFT code (174 atoms): 46 s on 8 vCPUs (AMD EPYC).", "single points in HSE06, DD-PBE0, HISS, with the search for lower states, in our DFT code (174 atoms): 44 s on one H200.", "HSE06 relaxation and single point, in our DFT code (174 atoms): 23 s on one H200.", "single points in r²SCAN, HSE06, DD-PBE0, HISS, with the search for lower states, in our DFT code (174 atoms): 149 s on one H200.", "single points in HSE06, with the search for lower states, in our DFT code (174 atoms): 43 s on one H200."]}